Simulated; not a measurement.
{"formula": "Yb2Ni7", "space_group": "R-3m", "property": "electric field gradients and quadrupole couplings", "method": {"name": "r²SCAN", "program": "our DFT code", "known_error": "In our tests on 74 crystals, none a known magnet or with a U, 83 quadrupole couplings lay typically 10% from the measured ones, but small ones can be far off, and in four salts with nearly degenerate d orbitals Fe's Mössbauer splittings were mostly 1.6 to 3 times too large."}, "notes": ["The gradients are for atoms at rest. Vzz is the tensor's principal value of largest size. A coupling is the size of eQVzz/h, for the isotope's tabulated quadrupole moment Q (Stone, IAEA, INDC(NDS)-0833, 2021). A site's number counts its element's sites in the structure's order.", "Spin–orbit coupling is left out, which can move the gradients at and beside Yb. In our tests it moved some heavy elements' by next to nothing, and Bi's in Bi₂Se₃ by over half.", "The gradients are those of the magnetic state, whose order, uneven filling of the orbitals or slight distortion can give a site a gradient or an asymmetry that the structure's symmetry forbids. Where it makes a site's atoms differ, the largest is given. An NQR line leaves out the hyperfine field of that order, which would split it.", "The remaining notes are on the crystal's structure and ground state.", "r²SCAN binds trivalent Yb too weakly, by about 0.6 eV for each Yb atom beyond its usual error, and divalent YbCl₂ by 0.4, in our tests against measurement. It also puts Yb's filled 4f levels too high, which narrows the gap of a compound of divalent Yb or closes it.", "r²SCAN can give a metal moments that are too large, or that the real one lacks, and can choose the wrong order."], "caution": "Some of these results are doubtful; see the notes after them.", "values": {"sites": {"Yb1": {"Vzz_1e21_V_per_m2": null}, "Yb2": {"Vzz_1e21_V_per_m2": null}, "Ni1": {"Vzz_1e21_V_per_m2": -2.49, "asymmetry": 0.0, "Vzz_axis": "along c", "isotope": "61Ni", "quadrupole_coupling_size_MHz": 9.74, "highest_NQR_line_MHz": 4.87}, "Ni2": {"Vzz_1e21_V_per_m2": 0.84, "asymmetry": 0.0, "Vzz_axis": "along c", "isotope": "61Ni", "quadrupole_coupling_size_MHz": 3.28, "highest_NQR_line_MHz": 1.64}, "Ni3": {"Vzz_1e21_V_per_m2": 0.1, "asymmetry": 0.0, "Vzz_axis": "along c", "isotope": "61Ni", "quadrupole_coupling_size_MHz": 0.386, "highest_NQR_line_MHz": 0.193}, "Ni4": {"Vzz_1e21_V_per_m2": 1.45, "asymmetry": 0.51, "Vzz_axis": "at right angles to c", "isotope": "61Ni", "quadrupole_coupling_size_MHz": 5.7, "highest_NQR_line_MHz": 2.97}, "Ni5": {"Vzz_1e21_V_per_m2": -1.91, "asymmetry": 0.47, "Vzz_axis": "at 42° to its shortest bond (to Ni)", "isotope": "61Ni", "quadrupole_coupling_size_MHz": 7.48, "highest_NQR_line_MHz": 3.87}}}, "structure": {"cell": {"a": 4.881, "c": 35.623}, "sites": [["Yb", "6c", 0, 0, 0.3518], ["Yb", "6c", 0, 0, 0.4486], ["Ni", "3a", 0, 0, 0], ["Ni", "6c", 0, 0, 0.1119], ["Ni", "6c", 0, 0, 0.2218], ["Ni", "9d", 0.5, 0, 0.5], ["Ni", "18h", 0.1665, 0.8335, 0.724]], "relaxed_in": "r²SCAN", "starting_structure": "a calculated one from the Materials Project"}, "ground_state": {"method": "r²SCAN", "program": "our DFT code", "energy_above_hull_meV_per_atom": 0, "magnetic_order": "ferromagnetic", "kind_of_order_is_decided_in_this_method": false}, "notes_on_the_results": {"notes": ["In 10²¹ V/m², Vzz comes out as +2.83 (asymmetry 0.00) at Yb1 and +4.25 (asymmetry 0.00) at Yb2. That isn't given as a value, since the f shell may be partly filled, and this calculation can't be relied on for which of its orbitals are filled.", "At Ni3, a coarser mesh of k-points changes the gradient by 19%.", "At Ni4, a coarser mesh of k-points changes the gradient by 6%.", "By Löwdin's projections, Ni1's d orbitals hold 8.85 electrons, and dxy + dx²−y² − (dxz + dyz)/2 − dz² is +0.12, with z along the axis of Vzz; Ni4's d orbitals hold 8.82 electrons, and dxy + dx²−y² − (dxz + dyz)/2 − dz² is −0.12, with z along the axis of Vzz; Ni5's d orbitals hold 8.84 electrons, and dxy + dx²−y² − (dxz + dyz)/2 − dz² is +0.11, with z along the axis of Vzz. These counts move charge from anions to cations, so they compare only between sites with like neighbours, and to about 0.03 electron. A positive imbalance makes Vzz more positive, but uneven p orbitals, which aren't counted, often outweigh it.", "The gradient at Ni1, Ni2, Ni3, Ni4 and Ni5 is less sure than the known error says. In our repeats of gradients over 0.3 × 10²¹ V/m² that passed our other checks, our DFT code's and VASP's sizes differed by over a quarter at 17 of 48 sites of Ni and 12 of 44 of Ir, against 4% of all others.", "The remaining notes are on the crystal's structure and ground state.", "The magnetic order is undecided, since the lowest states are too close to rank with confidence.", "Spin–orbit coupling takes the ground state's density of states at the Fermi level from 1.67 to 2.20 per eV per atom. So large a change may come from a sharp peak, and is then unreliable."]}, "run_times": {"this_property": ["Our DFT code, r²SCAN single point with electric field gradients, 2 runs (18 atoms, spin-polarised): 8.2 min (432 k-points) and 14 min (968 k-points) on 32 vCPUs (AMD EPYC).", "Our DFT code, r²SCAN single point with electric field gradients, with its SCF unconverged (18 atoms, 432 k-points, spin-polarised): 3.5 min on 16 vCPUs (AMD EPYC).", "Our DFT code, r²SCAN single point, with its SCF unconverged (18 atoms, 432 k-points, spin-polarised): 3.7 min on 16 vCPUs (AMD EPYC).", "Our DFT code, r²SCAN single point (18 atoms, 432 k-points, spin-polarised): 8.2 min on 32 vCPUs (AMD EPYC).", "Together these used 18 vCPU-hours."]}}